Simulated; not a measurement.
{"formula": "SbO2", "space_group": "C2/c", "property": "band gap", "method": {"name": "HSE06, without phonons or spin–orbit coupling, but for the values that name the coupling", "program": "dft", "known_error": "In our tests on 31 oxides and halides of Zn, Cd, Ga, In, Ge, Sn or Sb, HSE06's gap was nearly always narrower than the measured one, by 0.55 eV on average."}, "notes": ["HSE06's band edges were sought on its k-mesh, at points where the ground state's bands lie at or near their edges, and where its own levels pointed to a narrower gap. So a place that symmetry doesn't fix is usually taken from those bands, and is only rough.", "The change that spin–orbit coupling makes to the gap is from HSE06 made self-consistent with it.", "Coordinates of k are in the reciprocal axes of the conventional cell."], "caution": "The crystal's structure or ground state is in some doubt; see the notes after the results.", "structure": {"cell": {"a": 12.127, "b": 4.864, "c": 5.406, "beta": 104.21}, "sites": [["Sb", "4c", 0.25, 0.25, 0], ["Sb", "4e", 0, 0.2124, 0.25], ["O", "8f", 0.0938, 0.0876, 0.9657], ["O", "8f", 0.1924, 0.5517, 0.1761]], "relaxed_in": "r²SCAN", "starting_structure": "a calculated one from the Alexandria database"}, "values": {"band_gap_eV": 3.51, "gap_type": "indirect", "valence_top_at": "near k = (0.22, 0.02, 0.11)", "conduction_bottom_at": "near k = (0.63, 0, 0.03)", "least_direct_gap_eV": 3.58, "least_direct_gap_at": "near k = (0.36, 0, 0.08)", "band_gap_with_spin_orbit_eV": 3.5, "least_direct_gap_with_spin_orbit_eV": 3.57}, "measured": ["Measured on SbO2 (Pna21): band gap 3.26 eV (powder, UV-vis absorption at room temperature).", "Measured on Sb2O4 (phase not stated): optical gap 2.95 eV (UV spectroscopy)."], "ground_state": {"method": "r²SCAN", "program": "dft", "energy_above_hull_meV_per_atom": 0, "band_gap_eV": 2.82, "band_gap_with_spin_orbit_eV": 2.81, "magnetic_order": "none"}, "notes_on_the_results": {"notes": ["At their nearest, the two edges' k-points lie 0.22 Å⁻¹ apart.", "The remaining notes are on the crystal's structure and ground state.", "The crystal's relaxation moved far from the starting structure."]}, "run_times": {"this_property": ["HSE06 single point with band energies, 2 runs (12 atoms): 12 s (30 k-points, bands at 3 k-points) and 17 s (60 k-points, bands at 6 k-points) on 16 vCPUs (AMD EPYC).", "HSE06+SOC single point with band energies (12 atoms, 30 k-points, bands at 3 k-points): 60 s on 16 vCPUs (AMD EPYC).", "Together these used 24 vCPU-minutes."]}}